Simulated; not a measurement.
{"formula": "Gd3NiSi2", "space_group": "Pnma", "property": "optical response and colour of a metal", "method": {"name": "r²SCAN", "program": "dft", "known_error": "In our tests on 21 metals, its reflectance near 633 nm missed the measured one by 4 percentage points in the median, but by 19 to 28 in copper, TiN and AuAl₂, and in an earlier test by 38 in VN."}, "notes": ["The spectrum is that of independent particles, without local fields or spin–orbit coupling. The free electrons' damping isn't calculated, but taken as 0.1 eV. The transitions between bands are smeared by 0.1 eV, and their lifetimes, which would smooth peaks and dips, are left out.", "A reflectance is a flat surface's at normal incidence, and the colour is that of its mirror reflection in daylight. They and ε are means over polarisations. The film is free-standing and has that mean ε, and the sunlight is AM1.5G. The sphere is far smaller than the wavelength, and a value for a range is a mean over photon energy.", "These are the figures of the magnetic order that is given, and can change much with that order. The plasma energy and colour can be far off if the moments are false. r²SCAN misplaces the f levels of Gd, so the transitions from or to them are unreliable.", "The lowest plasmon is taken as the first energy at which ε₁ rises through zero with an ε₂ under 2, or under 5 if that zero is sharp. The strongest peak of energy loss can lie far higher. Over 8 eV ε₁ often grazes zero, so the plasmon can be many eV wide, and another zero could have counted. Its energy hasn't been tested against measurement.", "The remaining notes are on the crystal's structure and ground state.", "r²SCAN can choose the wrong magnetic order in a metal."], "structure": {"cell": {"a": 11.446, "b": 4.1, "c": 11.454}, "sites": [["Gd", "4c", 0.0582, 0.25, 0.1243], ["Gd", "4c", 0.2116, 0.25, 0.8028], ["Gd", "4c", 0.3825, 0.25, 0.0587], ["Ni", "4c", 0.1297, 0.25, 0.3668], ["Si", "4c", 0.3007, 0.25, 0.4919], ["Si", "4c", 0.4708, 0.25, 0.8146]], "relaxed_in": "r²SCAN", "starting_structure": "a measured one from the Crystallography Open Database"}, "values": {"unscreened_plasma_energy_of_free_electrons_eV": 1.71, "least_unscreened_plasma_energy_over_polarisations_eV": 0.93, "polarisation_of_plasmon_and_onset": "along b", "lowest_plasmon_eV": 14.52, "interband_onset_eV": null, "reflectance_percent": {"450 nm": 44, "550 nm": 45, "633 nm": 47, "650 nm": 47}, "permittivity_at_633_nm": {"ε1": 4.4, "ε2": 17}, "interband_ε2": {"0.5 eV": 32, "0.75 eV": 28, "1 eV": 23, "1.25 eV": 22, "1.5 eV": 19, "2 eV": 16, "3 eV": 11, "5 eV": 7.9}, "colour_CIELAB": {"L*": 73, "a*": 1, "b*": 2, "C*": 2}, "sunlight_absorbed_by_an_opaque_piece_percent": 52, "daylight_through_a_10_nm_film_percent": 30, "width_of_hyperbolic_range_eV": 0.0, "absorption_of_a_small_sphere_in_water_um2_per_um3": {"400 to 700 nm": 16, "700 to 1350 nm": 5.7}, "mean_interband_ε2_from_800_to_2500_nm": 24}, "ground_state": {"method": "r²SCAN", "program": "dft", "energy_above_hull_meV_per_atom": 0, "magnetic_order": "ferromagnetic"}, "notes_on_the_results": {"notes": ["The free electrons' plasma energy is 1.71 eV (0.9 along a, 2.6 along b and 0.9 along c). The plasmon is given for light polarised along b, where the crystal conducts best. That polarisation's ε₁ first rises through zero at 0.62 eV, but with an ε₂ of 28 that is too damped to count as a plasmon. The lowest zero that is sharp, or has little loss, is the plasmon at 14.52 eV.", "For light polarised along b, the ε₂ of the transitions between bands is already over 1 at 0.3 eV, the lowest energy that is looked at, so no onset is given. A clear window, in which it stays under 1 just above the plasmon, is looked for only where the plasmon lies under 5 eV.", "At 633 nm, depending on the polarisation, it reflects 48% along a, 45% along b and 47% along c, a contrast of 4 points by the unrounded values.", "The absorption of a small sphere of it in water has no strong, clear peak between 0.5 and 5 eV, but rises to 53 μm² per μm³ by 5 eV. The sphere's plasmon needs ε₁ near −3.5 and a small ε₂.", "From 4.92 eV to 6.04 eV, ε₁ is negative for one polarisation and positive for another, and that is the widest of several such stretches. But to count as hyperbolic it has to be larger in size than ε₂ in both, and no such range is 0.05 eV wide. Within that stretch it comes nearest at 5.84 eV, where ε is 0.39 + 7.2i along a, −0.32 + 7.4i along b and −0.95 + 7.3i along c."]}, "run_times": {"this_property": ["r²SCAN single point with independent-particle optics (24 atoms, 162 k-points, 523 bands, k·p interpolation between the k-points, spin-polarised): 7.9 min on 16 vCPUs (AMD EPYC)."]}}